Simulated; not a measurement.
{"what": "Decomposition of HN(CH3)2 in the gas", "formula": "C2H7N", "about": "The first step by which one uncharged molecule falls into two, in the gas, which competes with atomic layer deposition. Routes of several steps, chains of radicals, reactions between molecules and those on surfaces weren't searched, and any of them can be far faster. The molecule is a precursor, a co-reactant or a possible by-product of a cycle that deposits a conductor, and may never have been made. Formulas show which atoms are joined, and no multiple bonds.", "method": {"program": "The DFT code, in Gaussian basis sets, with all electrons and scalar relativity (X2C), but for the values that are marked as in plane waves.", "search": "The learned potential OrbMol-v2 searched each species' shapes, conformers and spins. It also ranked the breaking of every bond outside a ring, and the usual eliminations, in which an atom or group moves through a ring of up to six to another that then leaves. It sought the saddles of up to six with low products. DFT followed the loss of each ligand from a metal, and what the potential found likeliest of the rest. Retro-ene steps, those that break two bonds of a ring, and most within one alkyl group weren't searched.", "structures": "The lowest few forms of each low spin, and the saddles, were relaxed in PBE0-D3(BJ), which also gave the harmonic vibrations. That used x2c-TZVPPall on C and H, and the energies' basis on other atoms.", "energies": "Single points on those structures, each with a search for lower electronic states, in x2c-TZVPPall (quadruple zeta from K on) with added diffuse functions, and with no counterpoise correction. Open shells are unrestricted, and so is a singlet where that lowers it. Each species has the spin that is lowest in ωB97M-V, which is the main method, and a saddle has the molecule's. ωB97M(2) is a double hybrid, which can fail badly for a partly filled d shell.", "CCSD(T)": "On restricted Hartree–Fock orbitals, in x2c-TZVPPall, plus MP2's change on going to x2c-QZVPPall with added diffuse functions. Hf to Hg instead have cc-pwCVTZ-PP and cc-pwCVQZ-PP, with core potentials. The valence is correlated, with any shells just under it. It isn't extrapolated to a complete basis.", "plane_waves": "Four functionals that are used on metals' surfaces are shown for comparison, and enter no rate. They are PAW single points on the same structures and spins, with 10 Å or more between periodic images, and cutoffs centred on 510 or 570 eV. RPBE has no dispersion, and optB88-vdW is close kin to rev-vdW-DF2, so their agreement shows little.", "thermal_terms": "An ideal gas of rigid rotors with unscaled harmonic vibrations, in one conformer. The entropy of modes under about 100 cm⁻¹ is damped by Grimme's formula. All the methods share these terms, and the spin–orbit shift.", "charges_and_bond_orders": "Intrinsic charges come from the DFT code's own form of intrinsic atomic orbitals, and bond orders are Wiberg–Mayer indices in similar orbitals.", "rates": "A channel with a saddle has transition-state theory's rate, with no tunnelling. One without is a rough ceiling, as no path was calculated: the equilibrium constant, times the rate at which its products would rejoin at every collision of hard spheres 5 Å across. That ceiling and kT/h cap every channel. A barrier to rejoining, a change of spin or the need to line up can make the real rate lower by powers of ten. Each is then slowed to 100 Pa of N2 by Lindemann and Hinshelwood's formula, with strong collisions and harmonic states. They're forward rates alone, and an error of 10 kJ/mol changes one 8-fold at 300 °C. The shared entropies' error can be tenfold too, and isn't in the spread."}, "check_against_measurements": "On 36 measured main-group bond enthalpies (nearly all to H, halogens or alkyls, and none of them to Ga or In), ωB97M-V is off by a mean of 10 kJ/mol (3.1%), and passes the marks that were set beforehand. A check on 9 measured activation energies (of β-hydride elimination from alkyls of B, Al and Ga, and of the decay of SiH4, Si2H6 and GeH4) missed its marks, as only 5 gave a saddle in PBE0. With ωB97M-V added for such saddles, 9 of the same cases give one, and ωB97M-V is off by a mean of 10 kJ/mol (6.3%), and most on Si2H6, whose saddle lies under its products. Its changes between like molecules are 83% off, and too few are clear for a verdict. Against 5 measured rates of silanes' and aluminium alkyls' eliminations at high pressure, the rates were off by a mean factor of 18.1 in ωB97M-V, 19.8 in PBE0-D3(BJ) and 86.0 in r²SCAN-D4. As free-energy barriers, in ωB97M-V, 8 differences between them of over 0.2 eV (0.68 on average) were 29% off, and 100% had the right sign. So ωB97M-V missed our pass mark (tenfold, with differences under 50% off and 85% right in sign). No transition metal's rate was checked, nor the slowing at low pressure.", "searched": {"starts_of_the_molecule": 16, "channels_ranked_by_the_learned_potential": 4, "saddles_sought": 1, "saddles_that_it_found": 1}, "channels": [{"reaction": "HN(CH3)2 → CH3NH + CH3", "how": "a covalent bond breaks", "products_less_the_molecule": {"enthalpy_at_298_K_kJ_per_mol": {"ωB97M-V": 339.7, "PBE0-D3(BJ)": 330.2, "r²SCAN-D4": 303.4, "ωB97M(2)": 344.9, "CCSD(T)": 336.2}, "agreement": "They agree on its sign, and span 42 kJ/mol, or 12% of ωB97M-V's.", "the_same_in_plane_waves": {"rev-vdW-DF2": 336.9, "r²SCAN+rVV10": 305.5, "optB88-vdW": 326.8, "RPBE": 299.2}, "PBE0-D3(BJ)_entropy_at_298_K_and_1_bar_J_per_mol_K": 168}, "ceiling_on_the_forward_rate_at_300_°C": {"log10_per_s_in_100_Pa_of_N2": {"ωB97M-V": -12.4, "PBE0-D3(BJ)": -11.6, "r²SCAN-D4": -9.6, "ωB97M(2)": -12.8, "CCSD(T)": -12.1}, "in_ωB97M-V": {"at_high_pressure": {"log10_per_s": -12.0, "Arrhenius_energy_kJ_per_mol": 341, "log10_of_the_prefactor_per_s": 19.1}, "log10_of_the_share_of_10_Pa_of_this_reactant_that_this_step_alone_would_split_at_equilibrium": -9.0}}}, {"reaction": "HN(CH3)2 → CH3NHCH2 + H", "how": "a covalent bond breaks", "products_less_the_molecule": {"enthalpy_at_298_K_kJ_per_mol": {"ωB97M-V": 381.6, "PBE0-D3(BJ)": 368.1, "r²SCAN-D4": 364.4, "ωB97M(2)": 385.6, "CCSD(T)": 386.3}, "agreement": "They agree on its sign, and span 22 kJ/mol, or 6% of ωB97M-V's.", "the_same_in_plane_waves": {"rev-vdW-DF2": 374.5, "r²SCAN+rVV10": 364.4, "optB88-vdW": 371.7, "RPBE": 354.7}, "PBE0-D3(BJ)_entropy_at_298_K_and_1_bar_J_per_mol_K": 126}, "ceiling_on_the_forward_rate_at_300_°C": {"log10_per_s_in_100_Pa_of_N2": {"ωB97M-V": -17.4, "PBE0-D3(BJ)": -16.2, "r²SCAN-D4": -15.9, "ωB97M(2)": -17.8, "CCSD(T)": -17.9}, "in_ωB97M-V": {"at_high_pressure": {"log10_per_s": -17.4, "Arrhenius_energy_kJ_per_mol": 385, "log10_of_the_prefactor_per_s": 17.6}, "log10_of_the_share_of_10_Pa_of_this_reactant_that_this_step_alone_would_split_at_equilibrium": -12.0}}}, {"reaction": "HN(CH3)2 → CH3NCH2 + H2", "how": "H moves from C to H through a ring of 4 atoms, and the bond between that H and N breaks", "products_less_the_molecule": {"enthalpy_at_298_K_kJ_per_mol": {"ωB97M-V": 102.9, "PBE0-D3(BJ)": 115.2, "r²SCAN-D4": 101.9, "ωB97M(2)": 102.2, "CCSD(T)": 96.5}, "agreement": "They agree on its sign, and span 19 kJ/mol, or 18% of ωB97M-V's.", "the_same_in_plane_waves": {"rev-vdW-DF2": 86.8, "r²SCAN+rVV10": 102.7, "optB88-vdW": 82.4, "RPBE": 78.4}, "PBE0-D3(BJ)_entropy_at_298_K_and_1_bar_J_per_mol_K": 119}, "saddle": {"notes": "It's the lowest of 16 tries with the learned potential, refined in PBE0-D3(BJ). It was followed downhill to both sides in PBE0-D3(BJ).", "over_the_molecule": {"enthalpy_at_298_K_kJ_per_mol": {"ωB97M-V": 427.1, "PBE0-D3(BJ)": 411.4, "r²SCAN-D4": 399.7, "ωB97M(2)": 430.8, "CCSD(T)": 425.1}, "agreement": "They agree on its sign, and span 31 kJ/mol, or 7% of ωB97M-V's.", "the_same_in_plane_waves": {"rev-vdW-DF2": 382.1, "r²SCAN+rVV10": 399.2, "optB88-vdW": 388.5, "RPBE": 381.2}, "PBE0-D3(BJ)_entropy_at_298_K_and_1_bar_J_per_mol_K": 4}, "in_PBE0-D3(BJ)": {"imaginary_wavenumber_cm⁻¹": 2145, "breaking": [{"bond": "C–H", "length_Å": 1.517, "PBE0_order": 0.34}, {"bond": "N–H", "length_Å": 1.447, "PBE0_order": 0.17}], "forming": [{"bond": "H–H", "length_Å": 1.068, "PBE0_order": 0.22}], "atoms_Å": "C 0.000 0.000 0.000; H -0.355 -1.037 -0.081; H -0.394 0.670 -0.760; H 1.288 -0.321 -0.735; N 0.279 0.569 1.215; H 1.211 0.275 0.149; C 0.648 -0.429 2.188; H 1.580 -0.963 1.911; H -0.126 -1.201 2.323; H 0.826 0.049 3.150"}}, "forward_rate_at_300_°C": {"log10_per_s_in_100_Pa_of_N2": {"ωB97M-V": -25.6, "PBE0-D3(BJ)": -24.2, "r²SCAN-D4": -23.1, "ωB97M(2)": -26.0, "CCSD(T)": -25.5}, "in_ωB97M-V": {"at_high_pressure": {"log10_per_s": -25.6, "Arrhenius_energy_kJ_per_mol": 432, "log10_of_the_prefactor_per_s": 13.7}, "log10_of_the_share_of_10_Pa_of_this_reactant_that_this_step_alone_would_split_at_equilibrium": 0.0}}}], "these_channels_together": {"conditions": "10 Pa of the vapour in 100 Pa of N2. In ωB97M-V at 300 °C the fastest is HN(CH3)2 → CH3NH + CH3, which has only a ceiling. It's for single molecules, with no oligomer counted.", "fastest_of_them_at_300_°C": "the same in every method", "log10_of_the_ceiling_on_the_forward_rate_per_s": {"100 °C": {"ωB97M-V": -28.7, "PBE0-D3(BJ)": -27.4, "r²SCAN-D4": -23.8, "ωB97M(2)": -29.4, "CCSD(T)": -28.2}, "200 °C": {"ωB97M-V": -18.7, "PBE0-D3(BJ)": -17.8, "r²SCAN-D4": -15.1, "ωB97M(2)": -19.3, "CCSD(T)": -18.4}, "300 °C": {"ωB97M-V": -12.4, "PBE0-D3(BJ)": -11.6, "r²SCAN-D4": -9.6, "ωB97M(2)": -12.8, "CCSD(T)": -12.1}, "400 °C": {"ωB97M-V": -8.0, "PBE0-D3(BJ)": -7.4, "r²SCAN-D4": -5.8, "ωB97M(2)": -8.4, "CCSD(T)": -7.8}}, "spread_across_methods_in_powers_of_ten": {"100 °C": 5.6, "200 °C": 4.2, "300 °C": 3.2, "400 °C": 2.5}, "°C_at_which_the_ceiling_on_the_forward_rate_reaches_0.01_per_s": {"ωB97M-V": 630, "PBE0-D3(BJ)": 610, "r²SCAN-D4": 550, "ωB97M(2)": 645, "CCSD(T)": 625}, "°C_at_which_HN(CH3)2 → CH3NH + CH3_alone_would_split_1%_of_10_Pa_of_its_reactant_at_equilibrium": {"ωB97M-V": 765, "PBE0-D3(BJ)": 740, "r²SCAN-D4": 655, "ωB97M(2)": 785, "CCSD(T)": 755}}, "species": [{"species": "HN(CH3)2", "spin_in_ωB97M-V": "singlet", "in_PBE0-D3(BJ)": {"bond_lengths_Å": {"C–H": [1.09, 1.1], "C–N": [1.45], "N–H": [1.01]}, "dipole_moment_D": 0.96, "highest_filled_level_eV": -6.4, "orbital_gap_eV": 6.26, "zero_point_energy_kJ_per_mol": 243.0, "entropy_at_298_K_J_per_mol_K": 271, "atoms_Å": "C 0.000 0.000 0.000; H -0.868 -0.658 0.091; H -0.229 0.743 -0.765; H 0.844 -0.614 -0.354; N 0.241 0.653 1.266; H 0.952 1.363 1.157; C 0.626 -0.271 2.308; H 1.496 -0.897 2.051; H -0.209 -0.944 2.522; H 0.853 0.274 3.225"}}, {"species": "CH3", "spin_in_ωB97M-V": "doublet", "in_PBE0-D3(BJ)": {"bond_lengths_Å": {"C–H": [1.08]}, "atoms_Å": "C 0.000 0.000 0.000; H 0.208 0.568 0.894; H -0.318 -1.029 0.076; H 0.110 0.460 -0.970"}}, {"species": "CH3NH", "spin_in_ωB97M-V": "doublet", "in_PBE0-D3(BJ)": {"bond_lengths_Å": {"C–H": [1.09, 1.1], "C–N": [1.43], "N–H": [1.02]}, "atoms_Å": "C 0.000 0.000 0.000; H -0.073 1.074 -0.225; H 1.073 -0.204 0.127; H -0.506 -0.193 0.946; N -0.563 -0.794 -1.047; H -0.049 -0.569 -1.904"}}, {"species": "CH3NHCH2", "spin_in_ωB97M-V": "doublet", "in_PBE0-D3(BJ)": {"bond_lengths_Å": {"C–H": [1.08, 1.09, 1.1], "C–N": [1.38, 1.44], "N–H": [1.01]}, "atoms_Å": "C 0.000 0.000 0.000; H -0.625 0.820 -0.322; H 0.407 0.012 1.002; N 0.753 -0.630 -0.965; H 0.321 -0.675 -1.873; C 1.496 -1.812 -0.607; H 0.852 -2.653 -0.315; H 2.151 -1.583 0.237; H 2.123 -2.123 -1.442"}}, {"species": "H", "spin_in_ωB97M-V": "doublet"}, {"species": "CH3NCH2", "spin_in_ωB97M-V": "singlet", "in_PBE0-D3(BJ)": {"bond_lengths_Å": {"C–H": [1.09, 1.1], "C–N": [1.26, 1.44]}, "atoms_Å": "C 0.000 0.000 0.000; H 0.490 0.944 -0.275; H -1.029 0.052 0.350; N 0.572 -1.117 -0.072; C 1.933 -1.149 -0.540; H 2.561 -1.608 0.227; H 1.991 -1.792 -1.421; H 2.336 -0.158 -0.790"}}, {"species": "H2", "spin_in_ωB97M-V": "singlet", "in_PBE0-D3(BJ)": {"bond_lengths_Å": {"H–H": [0.74]}, "atoms_Å": "H 0.000 0.000 0.000; H -0.017 0.678 -0.309"}}], "relaxed_again_in_plane_waves": {"method": "From the same search, relaxed in rev-vdW-DF2 with the spin held, and with vibrations by finite differences. Its entropy is harmonic, at 1 bar, with softer modes raised to 50 cm⁻¹.", "species": [{"species": "HN(CH3)2", "in_rev-vdW-DF2": {"spin": "singlet", "entropy_at_298_K_J_per_mol_K": 272, "wavenumbers_cm⁻¹_(imaginary_as_negative)": "232 262 377 740 924 1003 1068 1141 1146 1228 1393 1418 1424 1436 1443 1466 1466 2828 2832 2958 2960 3013 3014 3411"}}]}, "run_times": ["search over shapes, conformers and spins, with the learned potential OrbMol-v2, 6 runs (2 to 10 atoms): 13 to 18 s each on 4 vCPUs (AMD EPYC, Intel Xeon).", "rev-vdW-DF2 relaxations and vibrations in plane waves, in the DFT code (10 atoms): 441 s on 8 vCPUs (AMD EPYC).", "single points in four functionals in plane waves, in the DFT code, 9 runs (1 to 10 atoms): 44 to 142 s each on 8 vCPUs (AMD EPYC).", "PBE0-D3(BJ) relaxations and vibrations, in the DFT code, 7 runs (1 to 10 atoms): 3 to 41 s each on 4 vCPUs (AMD EPYC).", "single points in four functionals, with PBE0's charges and bond orders, in the DFT code, 8 runs (1 to 10 atoms): 4 to 53 s each on 4 vCPUs (AMD EPYC).", "survey of the ways to fall apart, with the learned potential OrbMol-v2 (10 atoms): 18 s on 4 vCPUs (AMD EPYC).", "CCSD(T) in a triple-zeta basis, and MP2 in a quadruple-zeta one, in the DFT code, 4 runs (8 to 10 atoms): 8 to 31 s each on 8 vCPUs (AMD EPYC).", "CCSD(T) in a triple-zeta basis, and MP2 in a quadruple-zeta one, in the DFT code, 4 runs (1 to 6 atoms): 2 to 13 s each on 4 vCPUs (AMD EPYC).", "search for a saddle point, with the learned potential OrbMol-v2 (10 atoms): 57 s on 4 vCPUs (AMD EPYC).", "PBE0-D3(BJ) saddle search and vibrations, in the DFT code (10 atoms): 52 s on 4 vCPUs (AMD EPYC)."]}